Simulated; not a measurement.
{"series": "A molecule breaks one of a surface atom's bonds (the etchant: HF; the proton's relay: none; the surface: Si(100)-(2×1), with one F on each dimer atom; the site: 1; the bond: to *Si (a back bond); the atom's end groups: F; the atom's bonds to the solid: 3)", "what_changes": "the strain, in %", "about": "These values are gathered from the members' own records, and the series may have further members that aren't given here. A pair of members is compared in the methods that have both. The methods disagree on it if two put it in opposite orders, each by more than any stated margin, and it's otherwise too close to tell if one is within that margin. Signs are counted likewise. A percentage is null where the mean size is within the margin. Agreement between methods doesn't show that they're right.", "quantities": [{"quantity": "the barrier from the lowest earlier minimum on the surface to the saddle, in eV", "methods_and_checks": ["Plane-wave PAW DFT on slabs in VASP 6.6.1, with no zero-point terms. A learned potential proposed the structures, r²SCAN+rVV10 converged them, and any other method is a single point on those. Where 17 saddles from the same search were set against experiments, mostly for small molecules on silicon and metals, r²SCAN+rVV10's energy from the gas was off by 0.38 eV on average (70% of their mean size), and too low in 16. Against seven measured activation energies of eliminations from silanes, halodisilanes and germanes in the gas, r²SCAN+rVV10 with zero-point terms was off by 0.18 eV on average (8%), and missed our mark on the changes between like reactions (0.28 eV off, or about 100% of their mean size). On those molecules ωB97M-V (7%) and CCSD(T) (5%) met our marks. The highest step of one atom's removal didn't predict the measured activation energies of eight whole etches of Si and SiO₂, and missed our mark. Three of those, all by halogens or their atoms, had a stage for which no path to a stable product was found, and the other five were off by 0.8 eV on average (about 80%). These checks, and any counts of repeated searches, are from calculations in our DFT code, another code. The quickest 26 of 28 steps that were searched afresh in both codes had the same sort of outcome, though in one a search found only a part of the path. Their r²SCAN+rVV10 barriers and other energies differed by a mean 0.018 eV (under 2%), and by at most 0.05 eV but for two reaction energies (0.13 and 0.28 eV), whose searches probably found different products. The other 2 weren't compared. RPBE has no dispersion term, so can put a state that dispersion binds, as it does a large adsorbed molecule, far too high. The methods' agreement is therefore also counted without it. A value “on a cluster” is a hybrid's on the slab, corrected to the named method on a cluster that is cut from it, and so isn't independent of that hybrid's."], "members": [{"member": "-2", "r²SCAN+rVV10": 1.57, "HSE06-D3(BJ)": 1.69, "rev-vdW-DF2": 1.5, "RPBE": 1.53, "ωB97M-V on a cluster": 1.74}, {"member": "2", "r²SCAN+rVV10": 1.5, "HSE06-D3(BJ)": 1.61, "rev-vdW-DF2": 1.44, "RPBE": 1.5, "ωB97M-V on a cluster": 1.65}], "agreement": {"margin": 0.03, "all methods but RPBE and ωB97M-V on a cluster": {"on_each_member's_sign": {"agree": 2, "disagree": 0}, "on_each_pair's_order": {"agree": 1, "disagree": 0}}, "all methods": {"on_each_member's_sign": {"agree": 2, "disagree": 0}, "on_each_pair's_order": {"agree": 0, "disagree": 0, "too_close_to_tell": 1}}, "HSE06-D3(BJ) against r²SCAN+rVV10": {"on_each_member's_sign": {"agree": 2, "disagree": 0}, "on_each_pair's_order": {"agree": 1, "disagree": 0}, "mean_difference": 0.115, "mean_absolute_difference_as_percent_of_the_mean_size": 7.5, "mean_absolute_difference_in_changes_between_members_as_percent_of_their_mean_size": 14.3}, "rev-vdW-DF2 against r²SCAN+rVV10": {"on_each_member's_sign": {"agree": 2, "disagree": 0}, "on_each_pair's_order": {"agree": 1, "disagree": 0}, "mean_difference": -0.065, "mean_absolute_difference_as_percent_of_the_mean_size": 4.2, "mean_absolute_difference_in_changes_between_members_as_percent_of_their_mean_size": 14.3}, "RPBE against r²SCAN+rVV10": {"on_each_member's_sign": {"agree": 2, "disagree": 0}, "on_each_pair's_order": {"agree": 0, "disagree": 0, "too_close_to_tell": 1}, "mean_difference": -0.02, "mean_absolute_difference_as_percent_of_the_mean_size": 1.3, "mean_absolute_difference_in_changes_between_members_as_percent_of_their_mean_size": 57.1}, "ωB97M-V on a cluster against r²SCAN+rVV10": {"on_each_member's_sign": {"agree": 2, "disagree": 0}, "on_each_pair's_order": {"agree": 1, "disagree": 0}, "mean_difference": 0.16, "mean_absolute_difference_as_percent_of_the_mean_size": 10.4, "mean_absolute_difference_in_changes_between_members_as_percent_of_their_mean_size": 28.6}}}, {"quantity": "the largest rise on the whole way from the reactants to the products, any desorption included, in eV", "methods_and_checks": ["Plane-wave PAW DFT on slabs in VASP 6.6.1, with no zero-point terms. A learned potential proposed the structures, r²SCAN+rVV10 converged them, and any other method is a single point on those. Where 17 saddles from the same search were set against experiments, mostly for small molecules on silicon and metals, r²SCAN+rVV10's energy from the gas was off by 0.38 eV on average (70% of their mean size), and too low in 16. Against seven measured activation energies of eliminations from silanes, halodisilanes and germanes in the gas, r²SCAN+rVV10 with zero-point terms was off by 0.18 eV on average (8%), and missed our mark on the changes between like reactions (0.28 eV off, or about 100% of their mean size). On those molecules ωB97M-V (7%) and CCSD(T) (5%) met our marks. The highest step of one atom's removal didn't predict the measured activation energies of eight whole etches of Si and SiO₂, and missed our mark. Three of those, all by halogens or their atoms, had a stage for which no path to a stable product was found, and the other five were off by 0.8 eV on average (about 80%). These checks, and any counts of repeated searches, are from calculations in our DFT code, another code. The quickest 26 of 28 steps that were searched afresh in both codes had the same sort of outcome, though in one a search found only a part of the path. Their r²SCAN+rVV10 barriers and other energies differed by a mean 0.018 eV (under 2%), and by at most 0.05 eV but for two reaction energies (0.13 and 0.28 eV), whose searches probably found different products. The other 2 weren't compared. RPBE has no dispersion term, so can put a state that dispersion binds, as it does a large adsorbed molecule, far too high. The methods' agreement is therefore also counted without it. A value “on a cluster” is a hybrid's on the slab, corrected to the named method on a cluster that is cut from it, and so isn't independent of that hybrid's."], "members": [{"member": "-2", "r²SCAN+rVV10": 1.57, "HSE06-D3(BJ)": 1.69, "rev-vdW-DF2": 1.5, "RPBE": 1.57, "ωB97M-V on a cluster": 1.74}, {"member": "2", "r²SCAN+rVV10": 1.5, "HSE06-D3(BJ)": 1.61, "rev-vdW-DF2": 1.44, "RPBE": 1.5, "ωB97M-V on a cluster": 1.65}], "agreement": {"margin": 0.03, "all methods but RPBE and ωB97M-V on a cluster": {"on_each_member's_sign": {"agree": 2, "disagree": 0}, "on_each_pair's_order": {"agree": 1, "disagree": 0}}, "all methods": {"on_each_member's_sign": {"agree": 2, "disagree": 0}, "on_each_pair's_order": {"agree": 1, "disagree": 0}}, "HSE06-D3(BJ) against r²SCAN+rVV10": {"on_each_member's_sign": {"agree": 2, "disagree": 0}, "on_each_pair's_order": {"agree": 1, "disagree": 0}, "mean_difference": 0.115, "mean_absolute_difference_as_percent_of_the_mean_size": 7.5, "mean_absolute_difference_in_changes_between_members_as_percent_of_their_mean_size": 14.3}, "rev-vdW-DF2 against r²SCAN+rVV10": {"on_each_member's_sign": {"agree": 2, "disagree": 0}, "on_each_pair's_order": {"agree": 1, "disagree": 0}, "mean_difference": -0.065, "mean_absolute_difference_as_percent_of_the_mean_size": 4.2, "mean_absolute_difference_in_changes_between_members_as_percent_of_their_mean_size": 14.3}, "RPBE against r²SCAN+rVV10": {"on_each_member's_sign": {"agree": 2, "disagree": 0}, "on_each_pair's_order": {"agree": 1, "disagree": 0}, "mean_difference": 0.0, "mean_absolute_difference_as_percent_of_the_mean_size": 0.0, "mean_absolute_difference_in_changes_between_members_as_percent_of_their_mean_size": 0.0}, "ωB97M-V on a cluster against r²SCAN+rVV10": {"on_each_member's_sign": {"agree": 2, "disagree": 0}, "on_each_pair's_order": {"agree": 1, "disagree": 0}, "mean_difference": 0.16, "mean_absolute_difference_as_percent_of_the_mean_size": 10.4, "mean_absolute_difference_in_changes_between_members_as_percent_of_their_mean_size": 28.6}}}, {"quantity": "the saddle's energy from the gas, in eV", "methods_and_checks": ["Plane-wave PAW DFT on slabs in VASP 6.6.1, with no zero-point terms. A learned potential proposed the structures, r²SCAN+rVV10 converged them, and any other method is a single point on those. Where 17 saddles from the same search were set against experiments, mostly for small molecules on silicon and metals, r²SCAN+rVV10's energy from the gas was off by 0.38 eV on average (70% of their mean size), and too low in 16. Against seven measured activation energies of eliminations from silanes, halodisilanes and germanes in the gas, r²SCAN+rVV10 with zero-point terms was off by 0.18 eV on average (8%), and missed our mark on the changes between like reactions (0.28 eV off, or about 100% of their mean size). On those molecules ωB97M-V (7%) and CCSD(T) (5%) met our marks. The highest step of one atom's removal didn't predict the measured activation energies of eight whole etches of Si and SiO₂, and missed our mark. Three of those, all by halogens or their atoms, had a stage for which no path to a stable product was found, and the other five were off by 0.8 eV on average (about 80%). These checks, and any counts of repeated searches, are from calculations in our DFT code, another code. The quickest 26 of 28 steps that were searched afresh in both codes had the same sort of outcome, though in one a search found only a part of the path. Their r²SCAN+rVV10 barriers and other energies differed by a mean 0.018 eV (under 2%), and by at most 0.05 eV but for two reaction energies (0.13 and 0.28 eV), whose searches probably found different products. The other 2 weren't compared. RPBE has no dispersion term, so can put a state that dispersion binds, as it does a large adsorbed molecule, far too high. The methods' agreement is therefore also counted without it. A value “on a cluster” is a hybrid's on the slab, corrected to the named method on a cluster that is cut from it, and so isn't independent of that hybrid's."], "members": [{"member": "-2", "r²SCAN+rVV10": 1.15, "HSE06-D3(BJ)": 1.38, "rev-vdW-DF2": 1.16, "RPBE": 1.57, "ωB97M-V on a cluster": 1.4}, {"member": "2", "r²SCAN+rVV10": 1.08, "HSE06-D3(BJ)": 1.28, "rev-vdW-DF2": 1.08, "RPBE": 1.46, "ωB97M-V on a cluster": 1.29}], "agreement": {"margin": 0.03, "all methods but RPBE and ωB97M-V on a cluster": {"on_each_member's_sign": {"agree": 2, "disagree": 0}, "on_each_pair's_order": {"agree": 1, "disagree": 0}}, "all methods": {"on_each_member's_sign": {"agree": 2, "disagree": 0}, "on_each_pair's_order": {"agree": 1, "disagree": 0}}, "HSE06-D3(BJ) against r²SCAN+rVV10": {"on_each_member's_sign": {"agree": 2, "disagree": 0}, "on_each_pair's_order": {"agree": 1, "disagree": 0}, "mean_difference": 0.215, "mean_absolute_difference_as_percent_of_the_mean_size": 19.3, "mean_absolute_difference_in_changes_between_members_as_percent_of_their_mean_size": 42.9}, "rev-vdW-DF2 against r²SCAN+rVV10": {"on_each_member's_sign": {"agree": 2, "disagree": 0}, "on_each_pair's_order": {"agree": 1, "disagree": 0}, "mean_difference": 0.005, "mean_absolute_difference_as_percent_of_the_mean_size": 0.4, "mean_absolute_difference_in_changes_between_members_as_percent_of_their_mean_size": 14.3}, "RPBE against r²SCAN+rVV10": {"on_each_member's_sign": {"agree": 2, "disagree": 0}, "on_each_pair's_order": {"agree": 1, "disagree": 0}, "mean_difference": 0.4, "mean_absolute_difference_as_percent_of_the_mean_size": 35.9, "mean_absolute_difference_in_changes_between_members_as_percent_of_their_mean_size": 57.1}, "ωB97M-V on a cluster against r²SCAN+rVV10": {"on_each_member's_sign": {"agree": 2, "disagree": 0}, "on_each_pair's_order": {"agree": 1, "disagree": 0}, "mean_difference": 0.23, "mean_absolute_difference_as_percent_of_the_mean_size": 20.6, "mean_absolute_difference_in_changes_between_members_as_percent_of_their_mean_size": 57.1}}}, {"quantity": "the adsorption energy, in eV", "methods_and_checks": ["Plane-wave PAW DFT on slabs in VASP 6.6.1, with no zero-point terms. A learned potential proposed the structures, r²SCAN+rVV10 converged them, and any other method is a single point on those. Where 17 saddles from the same search were set against experiments, mostly for small molecules on silicon and metals, r²SCAN+rVV10's energy from the gas was off by 0.38 eV on average (70% of their mean size), and too low in 16. Against seven measured activation energies of eliminations from silanes, halodisilanes and germanes in the gas, r²SCAN+rVV10 with zero-point terms was off by 0.18 eV on average (8%), and missed our mark on the changes between like reactions (0.28 eV off, or about 100% of their mean size). On those molecules ωB97M-V (7%) and CCSD(T) (5%) met our marks. The highest step of one atom's removal didn't predict the measured activation energies of eight whole etches of Si and SiO₂, and missed our mark. Three of those, all by halogens or their atoms, had a stage for which no path to a stable product was found, and the other five were off by 0.8 eV on average (about 80%). These checks, and any counts of repeated searches, are from calculations in our DFT code, another code. The quickest 26 of 28 steps that were searched afresh in both codes had the same sort of outcome, though in one a search found only a part of the path. Their r²SCAN+rVV10 barriers and other energies differed by a mean 0.018 eV (under 2%), and by at most 0.05 eV but for two reaction energies (0.13 and 0.28 eV), whose searches probably found different products. The other 2 weren't compared. RPBE has no dispersion term, so can put a state that dispersion binds, as it does a large adsorbed molecule, far too high. The methods' agreement is therefore also counted without it. A value “on a cluster” is a hybrid's on the slab, corrected to the named method on a cluster that is cut from it, and so isn't independent of that hybrid's."], "members": [{"member": "-2", "r²SCAN+rVV10": -0.42, "HSE06-D3(BJ)": -0.31, "rev-vdW-DF2": -0.34, "RPBE": 0.04, "ωB97M-V on a cluster": -0.34}, {"member": "2", "r²SCAN+rVV10": -0.43, "HSE06-D3(BJ)": -0.33, "rev-vdW-DF2": -0.37, "RPBE": -0.04, "ωB97M-V on a cluster": -0.36}], "agreement": {"margin": 0.03, "all methods but RPBE and ωB97M-V on a cluster": {"on_each_member's_sign": {"agree": 2, "disagree": 0}, "on_each_pair's_order": {"agree": 0, "disagree": 0, "too_close_to_tell": 1}}, "all methods": {"on_each_member's_sign": {"agree": 1, "disagree": 1}, "on_each_pair's_order": {"agree": 0, "disagree": 0, "too_close_to_tell": 1}}, "HSE06-D3(BJ) against r²SCAN+rVV10": {"on_each_member's_sign": {"agree": 2, "disagree": 0}, "on_each_pair's_order": {"agree": 0, "disagree": 0, "too_close_to_tell": 1}, "mean_difference": 0.105, "mean_absolute_difference_as_percent_of_the_mean_size": 24.7, "mean_absolute_difference_in_changes_between_members_as_percent_of_their_mean_size": null}, "rev-vdW-DF2 against r²SCAN+rVV10": {"on_each_member's_sign": {"agree": 2, "disagree": 0}, "on_each_pair's_order": {"agree": 0, "disagree": 0, "too_close_to_tell": 1}, "mean_difference": 0.07, "mean_absolute_difference_as_percent_of_the_mean_size": 16.5, "mean_absolute_difference_in_changes_between_members_as_percent_of_their_mean_size": null}, "RPBE against r²SCAN+rVV10": {"on_each_member's_sign": {"agree": 1, "disagree": 1}, "on_each_pair's_order": {"agree": 0, "disagree": 0, "too_close_to_tell": 1}, "mean_difference": 0.425, "mean_absolute_difference_as_percent_of_the_mean_size": 100.0, "mean_absolute_difference_in_changes_between_members_as_percent_of_their_mean_size": null}, "ωB97M-V on a cluster against r²SCAN+rVV10": {"on_each_member's_sign": {"agree": 2, "disagree": 0}, "on_each_pair's_order": {"agree": 0, "disagree": 0, "too_close_to_tell": 1}, "mean_difference": 0.075, "mean_absolute_difference_as_percent_of_the_mean_size": 17.6, "mean_absolute_difference_in_changes_between_members_as_percent_of_their_mean_size": null}}}, {"quantity": "the reaction energy, in eV", "methods_and_checks": ["Plane-wave PAW DFT on slabs in VASP 6.6.1, with no zero-point terms. A learned potential proposed the structures, r²SCAN+rVV10 converged them, and any other method is a single point on those. Where 17 saddles from the same search were set against experiments, mostly for small molecules on silicon and metals, r²SCAN+rVV10's energy from the gas was off by 0.38 eV on average (70% of their mean size), and too low in 16. Against seven measured activation energies of eliminations from silanes, halodisilanes and germanes in the gas, r²SCAN+rVV10 with zero-point terms was off by 0.18 eV on average (8%), and missed our mark on the changes between like reactions (0.28 eV off, or about 100% of their mean size). On those molecules ωB97M-V (7%) and CCSD(T) (5%) met our marks. The highest step of one atom's removal didn't predict the measured activation energies of eight whole etches of Si and SiO₂, and missed our mark. Three of those, all by halogens or their atoms, had a stage for which no path to a stable product was found, and the other five were off by 0.8 eV on average (about 80%). These checks, and any counts of repeated searches, are from calculations in our DFT code, another code. The quickest 26 of 28 steps that were searched afresh in both codes had the same sort of outcome, though in one a search found only a part of the path. Their r²SCAN+rVV10 barriers and other energies differed by a mean 0.018 eV (under 2%), and by at most 0.05 eV but for two reaction energies (0.13 and 0.28 eV), whose searches probably found different products. The other 2 weren't compared. RPBE has no dispersion term, so can put a state that dispersion binds, as it does a large adsorbed molecule, far too high. The methods' agreement is therefore also counted without it. A value “on a cluster” is a hybrid's on the slab, corrected to the named method on a cluster that is cut from it, and so isn't independent of that hybrid's."], "members": [{"member": "-2", "r²SCAN+rVV10": -0.76, "HSE06-D3(BJ)": -0.49, "rev-vdW-DF2": -0.6, "RPBE": -0.19, "ωB97M-V on a cluster": -0.69}, {"member": "2", "r²SCAN+rVV10": -0.91, "HSE06-D3(BJ)": -0.65, "rev-vdW-DF2": -0.74, "RPBE": -0.33, "ωB97M-V on a cluster": -0.88}], "agreement": {"margin": 0.03, "all methods but RPBE and ωB97M-V on a cluster": {"on_each_member's_sign": {"agree": 2, "disagree": 0}, "on_each_pair's_order": {"agree": 1, "disagree": 0}}, "all methods": {"on_each_member's_sign": {"agree": 2, "disagree": 0}, "on_each_pair's_order": {"agree": 1, "disagree": 0}}, "HSE06-D3(BJ) against r²SCAN+rVV10": {"on_each_member's_sign": {"agree": 2, "disagree": 0}, "on_each_pair's_order": {"agree": 1, "disagree": 0}, "mean_difference": 0.265, "mean_absolute_difference_as_percent_of_the_mean_size": 31.7, "mean_absolute_difference_in_changes_between_members_as_percent_of_their_mean_size": 6.7}, "rev-vdW-DF2 against r²SCAN+rVV10": {"on_each_member's_sign": {"agree": 2, "disagree": 0}, "on_each_pair's_order": {"agree": 1, "disagree": 0}, "mean_difference": 0.165, "mean_absolute_difference_as_percent_of_the_mean_size": 19.8, "mean_absolute_difference_in_changes_between_members_as_percent_of_their_mean_size": 6.7}, "RPBE against r²SCAN+rVV10": {"on_each_member's_sign": {"agree": 2, "disagree": 0}, "on_each_pair's_order": {"agree": 1, "disagree": 0}, "mean_difference": 0.575, "mean_absolute_difference_as_percent_of_the_mean_size": 68.9, "mean_absolute_difference_in_changes_between_members_as_percent_of_their_mean_size": 6.7}, "ωB97M-V on a cluster against r²SCAN+rVV10": {"on_each_member's_sign": {"agree": 2, "disagree": 0}, "on_each_pair's_order": {"agree": 1, "disagree": 0}, "mean_difference": 0.05, "mean_absolute_difference_as_percent_of_the_mean_size": 6.0, "mean_absolute_difference_in_changes_between_members_as_percent_of_their_mean_size": 26.7}}}]}